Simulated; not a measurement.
{"formula": "LaCe3N4", "space_group": "Cmmm", "property": "magnetic ground state among collinear orders", "method": {"name": "r²SCAN", "program": "dft", "known_error": "On compounds of Ce, Yb and the actinides in our tests, it told rightly whether a magnet has a net moment or is an antiferromagnet in 29 of 41, and gave moments to 30 of 43 that have no magnetic order. Its competing phases and elements may have used any of our builds. Put on one zero, their energies agreed within 0.13 meV per atom in nine of ten, but about one magnetic run in fifty ended in another state."}, "notes": ["The moments are spins alone, and a site's is that within a sphere whose radius is about 0.4 of its atom's shortest bond.", "A label such as Ce1 counts that element's sites, in the structure's order.", "The polarisation is averaged over about 0.1 eV.", "r²SCAN leaves the 4f electron of trivalent Ce at the Fermi level, which can make an insulator a metal. A partly filled 4f shell has several states in r²SCAN, and a calculation can end in one that is up to 0.1 eV per atom above the lowest.", "r²SCAN can give a metal moments that are too large, or that the real one lacks, and can choose the wrong order.", "The moment on Ce is the spin alone, without the orbital moment, which opposes the spin and is usually larger."], "caution": "Some of these results are doubtful; see the notes after them.", "values": {"magnetic_order": "ferromagnetic", "kind_of_order_is_decided_in_this_method": false, "net_moment_μB_per_formula_unit": 1.96, "magnetisation_T": 0.17, "site_moments_μB": {"Ce1": 0.34, "Ce2": 0.66, "N1": -0.03, "N2": -0.05}, "spin_polarisation_at_fermi_level_percent": 56, "list_of_orders": [{"order": "parallel spins", "energy_meV_per_magnetic_atom": 0}, {"order": "spins opposed in none of the Ce1–Ce1 pairs at 3.62 Å, none of the Ce2–Ce2 pairs at 3.62 Å, half of the Ce1–Ce2 pairs at 3.63 Å and 1/3 of the Ce2–Ce2 pairs at 5.13 Å", "energy_meV_per_magnetic_atom": 0.7}, {"order": "spins opposed in half of the Ce1–Ce1 pairs at 3.62 Å, half of the Ce2–Ce2 pairs at 3.62 Å, 1/4 of the Ce1–Ce2 pairs at 3.63 Å and 1/3 of the Ce2–Ce2 pairs at 5.13 Å", "energy_meV_per_magnetic_atom": 5.9}, {"order": "spins opposed in none of the Ce1–Ce1 pairs at 3.62 Å, half of the Ce2–Ce2 pairs at 3.62 Å, half of the Ce1–Ce2 pairs at 3.63 Å and all of the Ce2–Ce2 pairs at 5.13 Å", "energy_meV_per_magnetic_atom": 9.4}]}, "structure": {"cell": {"a": 7.256, "b": 10.265, "c": 3.618}, "sites": [["La", "2a", 0, 0, 0], ["Ce", "2b", 0.5, 0, 0], ["Ce", "4f", 0.25, 0.25, 0.5], ["N", "4h", 0.2652, 0, 0.5], ["N", "4i", 0, 0.2568, 0]], "relaxed_in": "r²SCAN", "starting_structure": "a calculated one from the Alexandria database"}, "ground_state": {"method": "r²SCAN", "program": "dft", "energy_above_hull_meV_per_atom": 4}, "notes_on_the_results": {"notes": ["By their coarse meshes of k-points, the list's energies can be several meV off.", "The magnetic order is undecided, since the lowest states are too close to rank with confidence. One of them has opposed spins and no net moment, and the values are for another. The pairs that N bridges at over 140° are Ce–N–Ce at 5.13 Å (175 to 177°).", "This is the lowest state found from 11 collinear starts. The list's distances and energies, per Ce, are from rougher runs with fewer k-points, on the structure relaxed from parallel spins. With the two compared states relaxed and with the full k-points, the best other state lies 1.0 meV per Ce higher. The list leaves out further states, from +9.6 up."]}}